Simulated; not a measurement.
{"series": "Grain boundaries in ZrO2 (monoclinic): twins by 180° about the boundary's normal", "what_changes": "the plane", "about": "These values are gathered from the members' own records, and the series may have further members that aren't given here. A pair of members is compared in the methods that have both. The methods disagree on it if two put it in opposite orders, each by more than any stated margin, and it's otherwise too close to tell if one is within that margin. Signs are counted likewise. A percentage is null where the mean size is within the margin. Agreement between methods doesn't show that they're right.", "quantities": [{"quantity": "the boundary's energy, in J/m²"}, {"quantity": "the work of separation, in J/m²"}, {"quantity": "the excess volume, in Å³/Å²", "methods_and_checks": [{"for": ["(001) twin boundary", "(100) twin boundary", "(-111) twin boundary", "(111) twin boundary", "(-102) twin boundary", "(-201) twin boundary", "(012) twin boundary", "(120) twin boundary", "(210) twin boundary", "(-112) twin boundary", "(-211) twin boundary", "(102) twin boundary", "(-121) twin boundary"], "about": "DFT at 0 K in the DFT code, on the lowest form that a search with potentials found, but for any that was set aside. r²SCAN relaxed it, and HSE06 and PBEsol are single points, scaled to their own bulk volumes. The boundary has the crystal's own composition. The parted faces keep the boundary's repeat, with no larger reconstruction, and may keep part of the boundary. A larger repeat or a further search may find a weaker cut. Too few measurements could be compared to pass or fail our energies of oxides' boundaries. The mean error of r²SCAN was 0.83 J/m² for 2 loosely measured polycrystals, MgO and Al₂O₃ (45% of their size). Two or three ordered boundaries stood for each."}, {"for": ["(-101) twin boundary", "(011) twin boundary", "(110) twin boundary", "(101) twin boundary", "(021) twin boundary"], "about": "DFT at 0 K in the DFT code, on the lowest form that a search with potentials found, but for any that was set aside. r²SCAN relaxed it, and HSE06 and PBEsol are single points, scaled to their own bulk volumes. The boundary has the crystal's own composition. The parted faces keep the boundary's repeat, or a small multiple of it, with no larger reconstruction, and may keep part of the boundary. A larger repeat or a further search may find a weaker cut. Too few measurements could be compared to pass or fail our energies of oxides' boundaries. The mean error of r²SCAN was 0.83 J/m² for 2 loosely measured polycrystals, MgO and Al₂O₃ (45% of their size). Two or three ordered boundaries stood for each."}], "members": [{"member": "(001) twin boundary", "note": "The grains are distorted even in their middles (an atom's neighbours lie up to 0.18 Å from their places), so the two boundaries interact. ", "r²SCAN": 0.12}, {"member": "(100) twin boundary", "note": "On average its cut runs about 3 Å to one side of the boundary's plane, so one face may keep most or all of the boundary.", "r²SCAN": 0.01}, {"member": "(-101) twin boundary", "r²SCAN": 0.06}, {"member": "(011) twin boundary", "note": "The grains are distorted even in their middles (an atom's neighbours lie up to 0.28 Å from their places), so the two boundaries interact. ", "r²SCAN": -0.15}, {"member": "(110) twin boundary", "note": "Few or none of the search's random starts led straight to this form, so a lower one may well exist. A lower candidate was set aside, since its grains had distorted to their middles or its relaxation hadn't ended. With all its atoms free, the cleaved cell's thin grains or its second boundary changed, and r²SCAN's work of separation was 2.50 J/m². So the half of it around that boundary was held, which can leave the work a few per cent high.", "r²SCAN": 0.0}, {"member": "(101) twin boundary", "note": "Few or none of the search's random starts led straight to this form, so a lower one may well exist.", "r²SCAN": 0.1}, {"member": "(-111) twin boundary", "note": "The grains are distorted even in their middles (an atom's neighbours lie up to 0.13 Å from their places), so the two boundaries interact. ", "r²SCAN": -0.06}, {"member": "(111) twin boundary", "r²SCAN": 0.11}, {"member": "(-102) twin boundary", "r²SCAN": 0.08}, {"member": "(-201) twin boundary", "r²SCAN": 0.55}, {"member": "(012) twin boundary", "note": "Few or none of the search's random starts led straight to this form, so a lower one may well exist. The grains are distorted even in their middles (an atom's neighbours lie up to 0.26 Å from their places), so the two boundaries interact. ", "r²SCAN": 0.44}, {"member": "(021) twin boundary", "note": "Few or none of the search's random starts led straight to this form, so a lower one may well exist. The grains are distorted even in their middles (an atom's neighbours lie up to 0.18 Å from their places), so the two boundaries interact. ", "r²SCAN": 0.13}, {"member": "(120) twin boundary", "r²SCAN": 0.25}, {"member": "(210) twin boundary", "r²SCAN": 0.16}, {"member": "(-112) twin boundary", "note": "Few or none of the search's random starts led straight to this form, so a lower one may well exist. The grains are distorted even in their middles (an atom's neighbours lie up to 0.25 Å from their places), so the two boundaries interact. ", "r²SCAN": 0.45}, {"member": "(-211) twin boundary", "note": "Few or none of the search's random starts led straight to this form, so a lower one may well exist.", "r²SCAN": 0.24}, {"member": "(102) twin boundary", "r²SCAN": 0.29}, {"member": "(-121) twin boundary", "note": "Few or none of the search's random starts led straight to this form, so a lower one may well exist.", "r²SCAN": 0.29}]}]}